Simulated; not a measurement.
{"formula": "C7H13NO4", "space_group": "Pc", "property": "relaxed structure and formation energy", "method": {"name": "r²SCAN+rVV10", "program": "dft", "known_error": "On molecular and organic crystals with hydrogen in our tests, none with a Hubbard U, it put 14 formation energies 0.1 eV per atom below their measured enthalpies, and made volumes 5% too small, on average. Its competing phases and elements may have used any of our builds. Put on one zero, their energies agreed within 0.13 meV per atom in nine of ten, but about one magnetic run in fifty ended in another state."}, "notes": ["The hull is built from a list of measured and predicted phases of these elements, in the same method. Most of those were relaxed by a learned potential and then loosely by DFT, which in a few left the potential's cell as it was.", "The formation energy leaves out zero-point energy, which matters with so much hydrogen, and in our tests those of compounds rich in N–H bonds lay 0.06 to 0.19 eV per atom below their measured enthalpies.", "The cohesive energy is relative to free atoms, and not to free molecules.", "An organic compound can lie far above the hull and still keep, since its bonds change only over high barriers.", "The groups are judged by their atoms' distances, and leave out bonds to metals.", "A label such as C1 counts that element's sites, in the structure's order.", "The formation energy is relative to graphite, H₂ molecules, O₂ molecules and N₂ molecules.", "Our list of phases has no other structure of this formula, so none was compared.", "In a crystal of molecules, the gap in r²SCAN+rVV10 was typically 35 to 45% narrower than by G₀W₀ in our tests."], "structure": {"cell": {"a": 7.155, "b": 6.902, "c": 8.997, "beta": 118.18}, "sites": [["C", "2a", 0, 0.0335, 0], ["C", "2a", 0.1093, 0.226, 0.0779], ["C", "2a", 0.2724, 0.201, 0.5507], ["C", "2a", 0.3072, 0.2677, 0.0593], ["C", "2a", 0.4588, 0.0966, 0.1122], ["C", "2a", 0.7065, 0.3828, 0.5109], ["C", "2a", 0.8528, 0.4489, 0.0897], ["H", "2a", 0.1581, 0.2148, 0.2123], ["H", "2a", 0.1927, 0.3016, 0.4457], ["H", "2a", 0.2082, 0.2184, 0.8172], ["H", "2a", 0.3915, 0.2751, 0.6641], ["H", "2a", 0.3905, 0.3897, 0.142], ["H", "2a", 0.5, 0.0502, 0.2406], ["H", "2a", 0.6028, 0.1392, 0.1076], ["H", "2a", 0.5435, 0.435, 0.4609], ["H", "2a", 0.7276, 0.3161, 0.4103], ["H", "2a", 0.7335, 0.2761, 0.6085], ["H", "2a", 0.8502, 0.0265, 0.0046], ["H", "2a", 0.9428, 0.4568, 0.9056], ["H", "2a", 0.966, 0.0171, 0.8683], ["O", "2a", 0.127, 0.1228, 0.6004], ["O", "2a", 0.2542, 0.3291, 0.8936], ["O", "2a", 0.3647, 0.0595, 0.4954], ["O", "2a", 0.8679, 0.3701, 0.219], ["N", "2a", 0.9615, 0.3861, 0.0116]], "relaxed_in": "r²SCAN+rVV10", "before_relaxation": {"source": "a measured one from the Crystallography Open Database", "space_group": "Pc", "cell": {"a": 7.26, "b": 7.117, "c": 9.249, "beta": 117.2}, "sites": [["C", "2a", 0, 0.0429, 0], ["C", "2a", 0.106, 0.2296, 0.0695], ["C", "2a", 0.261, 0.1874, 0.5416], ["C", "2a", 0.2998, 0.2659, 0.0481], ["C", "2a", 0.4464, 0.101, 0.0998], ["C", "2a", 0.7056, 0.3926, 0.4941], ["C", "2a", 0.8502, 0.4475, 0.0761], ["H", "2a", 0.1449, 0.223, 0.1791], ["H", "2a", 0.1779, 0.266, 0.4461], ["H", "2a", 0.2099, 0.229, 0.8251], ["H", "2a", 0.3669, 0.256, 0.6361], ["H", "2a", 0.3669, 0.369, 0.1161], ["H", "2a", 0.4799, 0.065, 0.2171], ["H", "2a", 0.5589, 0.143, 0.0851], ["H", "2a", 0.5659, 0.435, 0.4571], ["H", "2a", 0.7209, 0.335, 0.4121], ["H", "2a", 0.7259, 0.295, 0.5711], ["H", "2a", 0.8729, 0.04, 0.0091], ["H", "2a", 0.9449, 0.434, 0.9171], ["H", "2a", 0.9619, 0.025, 0.8881], ["O", "2a", 0.1261, 0.1081, 0.5966], ["O", "2a", 0.2444, 0.3201, 0.8852], ["O", "2a", 0.3567, 0.0522, 0.4885], ["O", "2a", 0.864, 0.3782, 0.2023], ["N", "2a", 0.9605, 0.3834, 0.0031]]}}, "values": {"formation_energy_eV_per_atom": -0.414, "energy_above_hull_meV_per_atom": 185, "cohesive_energy_eV_per_atom": 4.44, "band_gap_eV": 5.45, "gap_is_direct": false, "least_direct_gap_eV": 5.46, "density_g_per_cm3": 1.49, "volume_Å3_per_atom": 7.83, "magnetic_order": "none", "covalent_groups_of_non_metals_per_formula_unit": {"C7H13NO4": 1}, "dimensions_of_bonding": 0, "is_polar": true, "nearest_neighbours_Å": {"H–O": 0.97, "H–N": 1.02, "C–H": 1.09, "C–O": 1.24}, "neighbours": {"C1 and C5": "2 H at 1.09 to 1.10 Å (108 to 109° apart), 1 O at 1.43 Å and 1 C at 1.52 to 1.53 Å (O–C–C 109 to 110°)", "C2": "1 H at 1.09 Å, 1 N at 1.45 Å and 2 C at 1.53 Å", "C3": "2 H at 1.09 and 1.10 Å (112° apart) and 2 O at 1.40 and 1.42 Å (O–C–O 113°)", "C4": "1 H at 1.09 Å, 1 O at 1.42 Å and 2 C at 1.52 and 1.53 Å", "C6": "3 H at 1.09 Å and 1 C at 1.50 Å", "C7": "1 O at 1.24 Å, 1 N at 1.34 Å and 1 C at 1.50 Å", "H1, H2, H4, H5, H6, H7, H8, H9, H10, H11 and H13": "1 C at 1.09 to 1.10 Å", "H3": "1 O at 0.97 Å, facing 1 O at 1.87 Å (O–H···O 148°)", "H12": "1 N at 1.02 Å, facing 1 O at 1.92 Å (N–H···O 167°)", "O1 and O3": "2 C at 1.40 to 1.43 Å (114 to 116° apart)", "O2": "1 H at 0.97 Å and 1 C at 1.42 Å", "O4": "1 C at 1.24 Å", "N": "1 H at 1.02 Å and 2 C at 1.34 and 1.45 Å (C–N–C 121°)"}, "lowest_mixture_of_other_formulas": [{"formula": "H2O", "space_group": "R-3", "share_of_atoms": 0.36, "formation_energy_eV_per_atom": -1.067, "structure_is_from": "the Materials Project"}, {"formula": "NH3·H2O", "space_group": "Pbca", "share_of_atoms": 0.28, "formation_energy_eV_per_atom": -0.675}, {"formula": "C", "share_of_atoms": 0.26}, {"formula": "CH4", "space_group": "I-43m", "share_of_atoms": 0.1, "formation_energy_eV_per_atom": -0.258, "structure_is_from": "the Materials Project"}], "energy_above_that_mixture_meV_per_atom": 185}, "measured": ["Measured at 293 K: a = 7.260 Å, b = 7.117 Å, c = 9.249 Å and β = 117.20° (Acta Crystallographica C, 1992; COD 2000799). The relaxed volume is 7.9% smaller. In the measured cell, the relaxed fractional coordinates put every atom but H within 0.12 Å of its measured place, and every H within 0.29 Å. A measured place of H is often rough, above all where it was found with X-rays, which hardly see H and put it too near the atom that it is bonded to."], "notes_on_the_results": {"notes": ["DFT reaches this structure both by itself and after a learned potential has taken the relaxation's first steps. No distortion of lower symmetry was looked for, except any that an order of spins or orbitals brings, so the crystal may be unstable against one.", "Its volume ends 8% smaller than in the measured structure from which it began. The calculation leaves out thermal and zero-point expansion.", "The strongest bonds, judged by their lengths, form separate C₇H₁₃O₄N groups, and the shortest contact between those is H–O at 1.87 Å. Between atoms other than H it is O–O at 2.75 Å.", "No moments survive from a start with parallel spins.", "The band gap is indirect, from a point near k = (0.5, 0.5, −0.17) to the zone-boundary point k = (0, 0.5, 0). The least direct gap lies at the zone-boundary point k = (0, 0.5, 0). Here k is in the reciprocal axes of the conventional cell."]}, "run_times": {"relaxation_and_ground_state": ["The learned potential PET-MAD, first guess at the structure, which DFT may not use (50 atoms): 26 s on 4 vCPUs (Intel Xeon).", "r²SCAN+rVV10 single point, 2 runs (50 atoms, 24 k-points, spin-polarised): 15 to 16 s each on 16 vCPUs (Intel Xeon).", "r²SCAN+rVV10 relaxation, 4 runs (50 atoms): from 20 s (96 k-points, 2 steps) to 46 s (24 k-points, 13 steps) on 16 vCPUs (Intel Xeon), summing to 2.0 min.", "r²SCAN+rVV10 single point with band energies, 3 runs (50 atoms, 24 k-points): from 11 s (bands at 19 k-points) to 36 s (bands at 84 k-points) on 16 vCPUs (Intel Xeon), summing to 81 s.", "Together these used 64 vCPU-minutes."]}}